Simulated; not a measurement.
{"formula": "Be2SnSiAs4", "space_group": "I-4", "property": "Bader charges", "method": {"name": "r²SCAN, with Bader's analysis of the density", "program": "our DFT code", "known_error": "In our tests on over 100 crystals, our DFT code's and VASP's mean charges of an element differed by 0.01 e in the median, and by about 0.3 e at most, in perchlorates, where our DFT code's match a calculation with all the electrons."}, "notes": ["A Bader charge is not an oxidation state: in a salt it's usually smaller, and in an alloy it also counts how the atoms share the space.", "Our own script averages the atoms' charges, and gives any maximum of the density on a bond between two like atoms of a non-metal or metalloid to those atoms.", "The values leave out spin–orbit coupling.", "The remaining notes are on the crystal's structure and ground state.", "With spin–orbit coupling a gap in r²SCAN is usually too narrow, so it needn't be nearer the real one than the gap without."], "values": {"mean_charges_e": {"Be": 1.57, "Sn": 0.81, "Si": 1.22, "As": -1.29}, "mean_basin_volumes_Å3": {"Be": 2.7, "Sn": 23.1, "Si": 14.0, "As": 30.5}}, "structure": {"cell": {"a": 5.475, "c": 10.974}, "sites": [["Be", "2a", 0, 0, 0], ["Be", "2c", 0, 0.5, 0.25], ["Sn", "2b", 0, 0, 0.5], ["Si", "2d", 0, 0.5, 0.75], ["As", "8g", 0.2164, 0.23, 0.1322]], "relaxed_in": "r²SCAN", "starting_structure": "a calculated one from the Open Quantum Materials Database"}, "ground_state": {"method": "r²SCAN", "program": "our DFT code", "energy_above_hull_meV_per_atom": 14, "magnetic_order": "none"}, "notes_on_the_results": {"notes": ["The remaining notes are on the crystal's structure and ground state.", "At its size, the gap in r²SCAN is typically 20 to 40% too narrow, by our tests, and can be under half the real one."]}, "run_times": {"this_property": ["Our DFT code, r²SCAN single point with Bader charges (8 atoms, 245 k-points): 19 s on 4 vCPUs (AMD EPYC)."]}}